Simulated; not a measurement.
{"what": "Modifying a surface, as before an etch: added I, on bare VN(100)", "coverage": "2 I atoms in the cell, which is 3.0 per nm², or 1/4 for each (1×1) cell of the unreconstructed face", "series": "The coverage changes, through 1, 2, 4, 6 and 8 in the cell.", "method": "Plane-wave PAW DFT in our DFT code, with a smooth cutoff centred on 570 eV, a shifted 4×4 mesh, a dipole correction, and Gaussian smearing of 0.2 eV, extrapolated to zero. Slabs and gases were relaxed in r²SCAN+rVV10. RPBE and rev-vdW-DF2 are single points on the r²SCAN+rVV10 structures and lattice, and of those only rev-vdW-DF2 has dispersion. The cell keeps the untreated lattice, so a modified layer can be strained. Energies have no zero-point, thermal or spin–orbit terms, and none is a barrier. Each slab's energy had a search for lower electronic states, spin-polarised ones included. Each gas is the lowest of a few shapes, in each functional's own lowest spin, which needn't be the measured ground state.", "starting_surface": "V₃₂N₃₂, over 67.0 Å². The slab was cut from the bulk crystal, with 4 atomic layers. The lowest 2 are held at the bulk's places.", "search": "Basin hopping with short anneals, on the learned potentials PET-MAD-XS and PET-MAD-S (1.6), which have no spin, tried 5,470 structures, with the added atoms on the surface, in its bonds and beneath it. The lowest structures with other added elements were also tried here, first on a learned potential. The surface's own atoms could move, but none was added or lost. A structure didn't count if a molecule had come off, if two like added atoms had bonded, if one lay among the held atoms, or if it stood over 6 Å above the starting top. DFT calculated 7 of them and relaxed 3, with PET-MAD-S choosing the optimiser's steps. The lowest in this cell needn't be the real surface's form, nor one that it can reach.", "known_errors": "This surface's values haven't been checked against measurements. On elemental metals, r²SCAN+rVV10 overbound 14 measured adatoms by a mean 12% of their bonds (0.41 eV), and RPBE erred by 5%. Against nine measured enthalpies of reactions among main-group gases, the bare electronic energies were off by a mean 2% (0.16 eV) in r²SCAN+rVV10, 8% in RPBE, 5% in rev-vdW-DF2 and 2% in HSE06. Against four of tungsten's fluorides, which also lack spin–orbit coupling, r²SCAN+rVV10 overbound by a mean 7% (0.9 eV). Removal energies haven't been checked against measurements, and aren't etch rates. They can jump by several eV between coverages, with how well the hole heals. Of about 1,600 whose remaining atoms another calculation also reached, a fifth were over 10% lower with the rest in its lowest known form. RPBE's removal energies can be far below the others'. In one test each on Si, TiN and HfO₂, relaxing the slabs in RPBE at its own volume raised them by 1, 5 and 19% (up to 0.65 eV), which closed under a fifth of that difference. A second search, twice as hard and from another seed, ended over 0.05 eV a cell above or below the first in 3 of 78 plain overlayers, and in 33 of 76 rebuilt layers. Those 33 differed by a median 3% of the mean reaction energy (0.04 eV), and four by over 10%. On the same structures and one k-point, VASP differed from our DFT code by a mean 0.7% in both 173 reaction energies (0.01 eV) and 100 removal energies (0.03 eV). ", "doubts": ["Some of these results are doubtful; see the notes after them."], "lowest_structure_in_r²SCAN+rVV10": "The added atoms lie on the surface, and break none of its back bonds.", "reaction_energies_eV (negative is downhill)": [{"reaction": "1/2 I₂(g) → I(surface)", "mean_from_the_starting_surface": {"r²SCAN+rVV10": -1.55, "RPBE": -0.52, "rev-vdW-DF2": -0.85}, "methods_on_its_sign": "they agree", "mean_from_1_to_2_in_the_cell": {"r²SCAN+rVV10": -1.54, "RPBE": -0.28, "rev-vdW-DF2": -0.64}}, {"reaction": "I(g) → I(surface)", "mean_from_the_starting_surface": {"r²SCAN+rVV10": -2.6, "RPBE": -1.51, "rev-vdW-DF2": -1.97}, "methods_on_its_sign": "they agree"}, {"reaction": "HI(g) → I(surface) + 1/2 H₂(g)", "mean_from_the_starting_surface": {"r²SCAN+rVV10": -1.51, "RPBE": -0.48, "rev-vdW-DF2": -0.85}, "methods_on_its_sign": "they agree"}], "taking_off_an_atom": {"about": "The energy to take one atom of the surface into the gas, alone or with ligands from within 5 Å. PET-MAD-S ranked up to 12 unlike atoms that have enough within that reach, mostly with only their own and the nearest others, and DFT relaxed what the easiest of those left behind. That had no further search, so each value is an upper bound on its reaction's energy in this cell. A lone atom was taken from a modified site. Bonds and moves are net changes, since a like atom can drop into the hole. Only these products were tried.", "from_this_surface": [{"leaves_as": "V(g)", "its_unpaired_electrons_in_r²SCAN+rVV10": 5, "energy_eV": {"r²SCAN+rVV10": 7.87, "RPBE": 6.45, "rev-vdW-DF2": 7.56}, "methods_on_the_sign": "they agree", "bonds_cut": {"V–N": 5, "V–I": 1}, "atoms_tried": 1, "largest_move_of_the_rest_Å": 1.33, "doubts": ["Some of these results are doubtful; see the notes after them."], "notes_on_the_results": {"doubts": ["It's magnetic in r²SCAN+rVV10 (34.3 μB over all atoms) but hardly or not at all in rev-vdW-DF2, so that may be r²SCAN's known excess of magnetism.", "In r²SCAN+rVV10 the program warned of: unconfirmed state.", "In RPBE the program warned of: unconfirmed state.", "In rev-vdW-DF2 the program warned of: unconfirmed state."]}}], "from_the_starting_surface": [{"leaves_as": "V(g)", "its_unpaired_electrons_in_r²SCAN+rVV10": 5, "energy_eV": {"r²SCAN+rVV10": 7.63, "RPBE": 6.79, "rev-vdW-DF2": 8.02}, "methods_on_the_sign": "they agree", "bonds_cut": {"V–N": 5}, "atoms_tried": 1, "largest_move_of_the_rest_Å": 0.19, "doubts": ["Some of these results are doubtful; see the notes after them."], "with_the_rest_in_its_lowest_known_form": {"about": "Another calculation reached a lower structure of the remaining atoms, by taking VBr₄ off the surface with added Br (4 in the cell). Getting there from this one may take several hops, which weren't calculated, or only another order of the spins.", "energy_eV": {"r²SCAN+rVV10": 7.47, "RPBE": 6.84, "rev-vdW-DF2": 8.05}, "doubts": ["Some of these results are doubtful; see the notes after them."], "notes_on_the_results": {"doubts": ["It's magnetic in r²SCAN+rVV10 (34.9 μB over all atoms) but hardly or not at all in rev-vdW-DF2, so that may be r²SCAN's known excess of magnetism.", "In r²SCAN+rVV10 the program warned of: unconfirmed state.", "In RPBE the program warned of: unconfirmed state.", "In rev-vdW-DF2 the program warned of: unconfirmed state."]}}, "notes_on_the_results": {"doubts": ["It's magnetic in r²SCAN+rVV10 (34.2 μB over all atoms) but hardly or not at all in rev-vdW-DF2, so that may be r²SCAN's known excess of magnetism.", "In r²SCAN+rVV10 the program warned of: unconfirmed state.", "In RPBE the program warned of: unconfirmed state.", "In rev-vdW-DF2 the program warned of: unconfirmed state."]}}]}, "the_modified_layer": {"about": "All in r²SCAN+rVV10, as means over each group. For the surface's own atoms, two numbers are the values before and after the modification. Bonds are judged by distance. A back bond joins two of the starting surface's atoms, other than H and terminal groups, and counts as broken once it's 25% longer or another atom has gone into it. ICOHP (more negative for a stronger covalent bond, and not a bond energy) and the bond order ICOBI come from our DFT code's own, still provisional projection, and compare only between bonds of the same elements. Bader's charges are left out where their basins are in doubt. Löwdin's depend on the projection, and show only trends.", "added_atoms": [{"atoms": "2 I, bonded to 2 V", "height_over_those_Å": 2.55, "Bader_charge_e": -0.49, "Löwdin_charge_e": -0.28, "I–V": {"length_Å": 2.897, "ICOHP_eV": -1.79, "ICOBI": 0.44}}], "lowest_and_highest_added_atom_over_the_starting_top_Å": [2.54, 2.54], "mean_distance_to_the_nearest_like_added_atom_Å": {"I": 5.78}, "the_surface's_atoms": [{"atoms": "4 V, bonded to 1 I of the added atoms", "rise_Å": 0.18, "Bader_charge_e": [1.69, 1.64], "change_of_Löwdin_charge_e": -0.02, "size_of_the_Hirshfeld_moment_μB": [1.03, 1.56], "back_bonds_an_atom": {"before": 5.0, "kept": 5.0}, "kept_back_bonds": {"to": "N", "length_Å": [2.039, 2.102], "ICOHP_eV": [-3.46, -2.89], "ICOBI": [0.552, 0.431]}}], "broken_back_bonds_in_the_cell": 0, "the_cell's_net_and_summed_absolute_moments_μB": {"before": [5.45, 36.8], "after": [5.85, 37.9], "note": "19.3 of that last sum lies on the held atoms at the slab's back, and not in the modified layer."}}, "levels_eV": {"work_function_before_and_after": {"r²SCAN+rVV10": [3.64, 5.62], "RPBE": [3.5, 5.02], "rev-vdW-DF2": [4.04, 5.27]}, "its_change": {"r²SCAN+rVV10": 1.98, "RPBE": 1.52, "rev-vdW-DF2": 1.23}}, "other_structures": {"others_that_r²SCAN+rVV10_relaxed_to_within_0.01_to_0.2_eV_a_cell": 1, "some_with_other_sites_or_bonds (which needn't be the next lowest)": [{"r²SCAN+rVV10_energy_above_this_one_eV_a_cell": 0.14, "added_atoms": "2 I bonded to 1 V. Broken bonds of the surface's own: 0."}]}, "structure": {"about": "Relaxed in r²SCAN+rVV10, in Cartesian Å, and without its 32 deepest atoms.", "cell": [[8.183, 0.0, 0.0], [0.0, 8.183, 0.0], [0.0, 0.0, 26.0]], "added": ["I 5.11 5.11 10.88", "I 1.03 1.02 10.88"], "others": ["V 6.09 6.09 8.34", "V 0.04 0.05 8.34", "V 2.00 2.00 8.34", "V 4.14 4.14 8.34", "N 2.03 4.11 8.34", "N 4.11 2.03 8.34", "N 0.02 6.12 8.34", "N 6.12 0.02 8.34", "N 6.19 4.04 8.20", "N 8.13 2.10 8.20", "N 4.04 6.19 8.20", "N 2.10 8.13 8.20", "V 0.05 4.14 8.09", "V 6.09 2.00 8.09", "V 2.00 6.09 8.09", "V 4.14 0.05 8.09", "V 2.10 4.04 6.23", "V 4.04 2.10 6.23", "V 8.13 6.19 6.23", "V 6.19 8.13 6.23", "N 0.01 4.10 6.20", "N 6.12 2.03 6.20", "N 2.03 6.13 6.20", "N 4.10 0.01 6.20", "V 6.11 4.11 6.19", "V 0.02 2.02 6.19", "V 4.12 6.11 6.19", "V 2.02 0.02 6.19", "N 6.13 6.13 6.17", "N 0.00 0.00 6.17", "N 2.04 2.04 6.17", "N 4.10 4.10 6.17"]}, "notes_on_the_results": {"doubts": ["It's magnetic in r²SCAN+rVV10 (37.9 μB over all atoms) but hardly or not at all in rev-vdW-DF2, so that may be r²SCAN's known excess of magnetism.", "In r²SCAN+rVV10 the program warned of: unconfirmed state.", "In RPBE the program warned of: unconfirmed state.", "In rev-vdW-DF2 the program warned of: unconfirmed state.", "Of the starting surface: It's magnetic in r²SCAN+rVV10 (36.8 μB over all atoms) but hardly or not at all in rev-vdW-DF2, so that may be r²SCAN's known excess of magnetism.", "Of the starting surface: In r²SCAN+rVV10 the program warned of: unconfirmed state.", "Of the starting surface: In RPBE the program warned of: unconfirmed state.", "Of the starting surface: In rev-vdW-DF2 the program warned of: unconfirmed state."]}, "run_times": ["r²SCAN+rVV10 relaxation of the starting surface in our DFT code, with other functionals' single points (64 atoms): 5,488 s on 16 vCPUs (AMD EPYC).", "r²SCAN+rVV10 relaxations of a gas in our DFT code, with other functionals' single points, 5 runs (1 to 2 atoms): 29 to 1,033 s each on 8 vCPUs (AMD EPYC).", "relaxations with the treatment undone, on the learned potential PET-MAD-S (1.6): 33 s on 32 vCPUs (Intel Xeon 6975P-C).", "r²SCAN+rVV10 relaxations of the surfaces that products leave behind, in our DFT code, with other functionals' single points, 2 runs (63 to 65 atoms): 2,286 to 3,894 s each on 32 vCPUs (AMD EPYC, Intel Xeon 6975P-C).", "basin hopping on the learned potentials PET-MAD-XS and PET-MAD-S (1.6), 2 runs (66 atoms): 552 to 724 s each on 16 vCPUs (AMD EPYC, Intel Xeon).", "r²SCAN+rVV10 relaxations of a coverage's candidates in our DFT code, with other functionals' single points (66 atoms): 6,794 s on 32 vCPUs (Intel Xeon).", "relaxations with a learned potential, and not DFT, 2 runs (66 atoms): 1 to 2 s each on one shared H100."]}